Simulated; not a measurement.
{"formula": "SrRhGa2", "space_group": "Pnma", "property": "Bader charges", "method": {"name": "r²SCAN, with Bader's analysis of the density", "program": "our DFT code", "known_error": "In our tests on over 100 crystals, our DFT code's and VASP's mean charges of an element differed by 0.01 e in the median, and by about 0.3 e at most, in perchlorates, where our DFT code's match a calculation with all the electrons."}, "notes": ["A Bader charge is not an oxidation state: in a salt it's usually smaller, and in an alloy it also counts how the atoms share the space.", "Our own script averages the atoms' charges, and gives any maximum of the density on a bond between two like atoms of a non-metal or metalloid to those atoms.", "Electrons between the atoms, as in an electride, count as an atom's unless the density has a maximum there."], "structure": {"cell": {"a": 7.604, "b": 6.787, "c": 6.241}, "sites": [["Sr", "4c", 0.0337, 0.25, 0.1113], ["Rh", "4c", 0.3558, 0.25, 0.8436], ["Ga", "8d", 0.1508, 0.0601, 0.5854]], "relaxed_in": "r²SCAN", "starting_structure": "a calculated one from the Alexandria database"}, "values": {"mean_charges_e": {"Sr": 1.31, "Rh": -1.08, "Ga": -0.12}, "mean_basin_volumes_Å3": {"Sr": 18.5, "Rh": 23.0, "Ga": 19.5}}, "ground_state": {"method": "r²SCAN", "program": "our DFT code", "energy_above_hull_meV_per_atom": 58, "magnetic_order": "none"}, "run_times": {"this_property": ["Our DFT code, r²SCAN single point with Bader charges (16 atoms, 300 k-points): 25 s on 16 vCPUs (Intel Xeon)."]}}